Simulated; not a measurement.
{"formula": "AgC3O5N5", "space_group": "P2_1/c", "property": "spin–orbit splittings at the band edges", "method": {"name": "r²SCAN with spin–orbit coupling", "program": "dft", "known_error": "In our tests on 11 semiconductors with no atom heavier than tellurium, r²SCAN's split-off energies were typically 5% under the measured ones (in Carrier and Wei, arXiv:cond-mat/0403409), while its gaps are usually too narrow, and its spin splittings have had only one test against measurement (Sakano et al., arXiv:1205.3005)."}, "notes": ["The bands, and so the gap, were made self-consistent with spin–orbit coupling, with no atom moved.", "The crystal has an inversion, which with time reversal keeps every level twofold, so no band's spins are split.", "Coordinates of k are in the reciprocal axes of the conventional cell.", "The remaining notes are on the crystal's structure and ground state.", "r²SCAN puts Cu's and Ag's filled d levels too high, so such a compound's gap is typically 0.8 to 1.5 eV too narrow, and can close."], "values": {"r²SCAN_gap_without_the_coupling_eV": 1.49, "r²SCAN_gap_with_the_coupling_eV": 1.46, "valence_top_at": "near k = (0.5, 0.37, 0)", "conduction_bottom_at": "zone-boundary point k = (0.5, 0.5, −0.5)", "valence_spin_splitting_meV": 0, "valence_spin_splitting_coefficient_α_eV_Å": 0, "conduction_spin_splitting_meV": 0, "conduction_spin_splitting_coefficient_α_eV_Å": 0}, "structure": {"cell": {"a": 10.09, "b": 5.091, "c": 14.322, "beta": 103.53}, "sites": [["Ag", "4e", 0.1285, 0.1582, 0.1314], ["C", "4e", 0.2149, 0.5266, 0.3564], ["C", "4e", 0.3201, 0.1505, 0.8413], ["C", "4e", 0.4531, 0.2052, 0.9017], ["O", "4e", 0.0546, 0.66, 0.7954], ["O", "4e", 0.0969, 0.6635, 0.4681], ["O", "4e", 0.1786, 0.6768, 0.2042], ["O", "4e", 0.2292, 0.1791, 0.9966], ["O", "4e", 0.4241, 0.0526, 0.2781], ["N", "4e", 0.1456, 0.6885, 0.2831], ["N", "4e", 0.1771, -0.008, 0.9428], ["N", "4e", 0.3056, 0.1994, 0.2656], ["N", "4e", 0.4714, 0.5977, 0.5139], ["N", "4e", 0.4882, 0.6112, 0.1387]], "relaxed_in": "r²SCAN", "starting_structure": "a measured one from the Crystallography Open Database"}, "ground_state": {"method": "r²SCAN", "program": "dft", "energy_above_hull_meV_per_atom": 906, "magnetic_order": "none"}, "notes_on_the_results": {"notes": ["Without the coupling, neither edge is a threefold level that lies clear of the other bands, so no split-off energy is given."]}, "run_times": {"this_property": ["r²SCAN+SOC single point with band energies (56 atoms, 18 k-points, with a search for the band edges over many further k-points): 77 s on 16 vCPUs (AMD EPYC)."]}}